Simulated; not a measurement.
{"formula": "Ba2PtAu3Sb4", "space_group": "P-4m2", "property": "plasma frequency and Fermi velocity", "method": {"name": "r²SCAN+rVV10", "program": "The DFT code and BoltzTraP2 26.3.1", "known_error": "In our tests on 28 metals, its plasma frequencies missed the measured ones by 13% in the median and were mostly too high, most of all in the magnets Fe and FeSn, at 1.7 and 2.6 times the measured."}, "notes": ["BoltzTraP2 interpolated the bands from 1350 irreducible k-points. The sums over the Fermi surface are at 300 K, without spin–orbit coupling. The plasma frequency is Drude's, unscreened. All electrons are taken to have one mean free path λ, which isn't calculated. Correlations that make electrons heavier are left out."], "structure": {"cell": {"a": 4.88, "c": 10.836}, "sites": [["Ba", "2g", 0, 0.5, 0.24], ["Pt", "1a", 0, 0, 0], ["Au", "1b", 0.5, 0.5, 0], ["Au", "2g", 0, 0.5, 0.6317], ["Sb", "1c", 0.5, 0.5, 0.5], ["Sb", "1d", 0, 0, 0.5], ["Sb", "2g", 0, 0.5, 0.8817]], "relaxed_in": "r²SCAN+rVV10", "starting_structure": "a calculated one from the Alexandria database"}, "values": {"plasma_frequency_eV": 3.97, "rms_fermi_velocity_1e5_m_per_s": 6.54, "resistivity_times_mean_free_path_1e-16_ohm_m2": 21.8, "lowest_plasma_frequency_eV": 2.4, "highest_plasma_frequency_eV": 4.55, "resistivity_times_mean_free_path_along_best_axis_1e-16_ohm_m2": 17.0, "resistivity_times_mean_free_path_along_worst_axis_1e-16_ohm_m2": 49.9}, "ground_state": {"method": "r²SCAN+rVV10", "program": "dft", "energy_above_hull_meV_per_atom": 110, "magnetic_order": "none"}, "notes_on_the_results": {"notes": ["The plasma frequency is 4.55 eV in the ab plane and 2.40 along c, with a root mean square of 3.97. On their own k-mesh, these sums have 0.36 states per eV and atom at the Fermi level.", "The resistivity times λ is 17.0 × 10⁻¹⁶ Ω m² in the ab plane and 49.9 along c, with a harmonic mean of 21.8."]}, "run_times": {"this_property": ["r²SCAN+rVV10 single point with band energies, 10 runs (10 atoms, 192 k-points): from 13 s (bands at 90 k-points) to 82 s (bands at 320 k-points) on 16 vCPUs, summing to 9.1 min.", "BoltzTraP2, band interpolation and Boltzmann transport, 5 runs (10 atoms, 6 bands): from 4 s (90 irreducible k-points) to 17 s (1,350 irreducible k-points) on 4 vCPUs (AMD EPYC), summing to 36 s.", "Together these used 2.5 vCPU-hours."]}}